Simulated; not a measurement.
{"formula": "Ba2In5P5", "space_group": "Pnma", "property": "refractive index and optical absorption", "method": {"name": "r²SCAN+rVV10 by independent particles, moved to HSE06's gap, without excitons, local fields, phonons or spin–orbit coupling", "program": "dft", "known_error": "In our tests on 54 crystals with direct gaps over 1.2 eV, it missed the refractive index measured below the gap by 3% on average, while Abbe numbers were about a quarter too high, and absorption near the edge was often only half the measured."}, "caution": "Some of these results are doubtful; see the notes after them.", "structure": {"cell": {"a": 17.316, "b": 4.17, "c": 17.519}, "sites": [["Ba", "4c", 0.0196, 0.25, 0.1216], ["Ba", "4c", 0.0415, 0.25, 0.63], ["In", "4c", 0.1576, 0.25, 0.3102], ["In", "4c", 0.1717, 0.25, 0.9412], ["In", "4c", 0.2897, 0.25, 0.6258], ["In", "4c", 0.3134, 0.25, 0.2767], ["In", "4c", 0.3298, 0.25, 0.9725], ["P", "4c", 0.084, 0.25, 0.4412], ["P", "4c", 0.1046, 0.25, 0.8088], ["P", "4c", 0.3025, 0.25, 0.1249], ["P", "4c", 0.3849, 0.25, 0.5116], ["P", "4c", 0.3917, 0.25, 0.7353]], "relaxed_in": "r²SCAN+rVV10", "starting_structure": "a measured one from the Crystallography Open Database"}, "values": {"refractive_index_at_long_wavelengths": 3.36, "electronic_permittivity": 11.3, "refractive_index_at_589_nm": 4.07, "refractive_index_at_589_nm_by_polarisation": {"along a": 4.37, "along b": 3.9, "along c": 3.95}, "birefringence_at_long_wavelengths": 0.115, "birefringence_at_589_nm": 0.464, "abbe_number": null, "onset_of_direct_absorption_at_1_per_μm_eV": 1.22, "onset_above_band_gap_eV": 0.36, "onset_of_direct_absorption_at_10_per_μm_eV": 2.1, "direct_absorption_at_589_nm_per_μm": 10, "efficiency_of_an_ideal_solar_cell_0.5_μm_thick_by_direct_absorption_percent": 20.8}, "ground_state": {"method": "r²SCAN+rVV10", "program": "dft", "energy_above_hull_meV_per_atom": 0, "magnetic_order": "none"}, "notes_on_the_results": {"notes": ["Every transition is moved up by 0.27 eV, which makes the least direct gap 0.86 eV, as in HSE06. That is also its band gap.", "The transition across r²SCAN+rVV10's least direct gap, at Γ, is weak: its Kane energy 2|p|²/m is 0.06 eV, as a mean over polarisations (0.00 along a, 0.00 along b and 0.18 along c). The first transition at that point whose mean Kane energy is 1 eV or more lies 1.17 eV higher.", "Direct absorption that is under 1 per μm, but can still matter in a thick piece, begins at the least direct gap of 0.86 eV.", "Some polarisation reaches 1 per μm at 1.20 eV, and at 1.41 eV all of them do, a spread of 0.20 eV. By axis, it is first reached at 1.21 eV along a, 1.41 eV along b and 1.21 eV along c.", "Up to 8 eV, the mean ε₂, smoothed, has a peak of 19 at 3.9 eV.", "Light of 589 nm lies above the direct gap, so the index there is the real part of a complex one, which we haven't tested and which can change fast with the wavelength. The mean index rises by 0.2304 from 656 to 486 nm, for an Abbe number of 13.4, which doesn't count, since the crystal absorbs at or near those wavelengths.", "Sunlight (AM1.5G) offers 52.2 mA/cm² above the band gap of 0.86 eV, of which a film 500 nm thick on a mirror, with no reflection at its front, absorbs 39.9. With only the radiative loss of a perfect absorber with that gap, a film's efficiency would be 20.8%.", "The onsets share the error of HSE06's gap. In our tests on 27 semiconductors to which it gave under 1 eV, HSE06 missed the measured gap by 0.2 eV on average.", "The remaining notes are on the crystal's structure and ground state.", "At its size, the gap in r²SCAN+rVV10 is typically 20 to 40% too narrow, by our tests, and can be under half the real one."]}, "run_times": {"this_property": ["HSE06 single point with band energies (48 atoms, 5 k-points, bands at 6 k-points): 1.8 min on 32 vCPUs (AMD EPYC).", "r²SCAN+rVV10 single point with independent-particle optics, 2 runs (48 atoms, 28 k-points): 73 s (1 k-point for the optics, 112 empty bands) and 41 min (266 empty bands) on 16 vCPUs (AMD EPYC).", "Together these used 12 vCPU-hours."]}}